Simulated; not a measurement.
{"formula": "CaMg30NbO32", "space_group": "P4/mmm", "property": "magnetic ground state among collinear orders", "method": {"name": "r²SCAN", "program": "dft", "known_error": "On insulators without a U in our tests, it told rightly whether a magnet has a net moment or is an antiferromagnet in 124 of 135, missed measured ordered moments by 0.4 μB on average, and gave an order to 9 of 22 that really have none. Its competing phases and elements may have used any of our builds. Put on one zero, their energies agreed within 0.13 meV per atom in nine of ten, but about one magnetic run in fifty ended in another state."}, "notes": ["The moments are spins alone, and a site's is that within a sphere whose radius is about 0.4 of its atom's shortest bond. That holds only a third to three quarters of a 4d or 5d ion's spin.", "A label such as O1 counts that element's sites, in the structure's order."], "caution": "Some of these results are doubtful; see the notes after them.", "values": {"magnetic_order": "antiferromagnetic", "kind_of_order_is_decided_in_this_method": true, "net_moment_μB_per_formula_unit": 0.0, "site_moments_μB": {"Nb": [1.33, -1.33], "O1": [0.05, -0.05], "O5": [0.04, -0.04]}, "list_of_orders": [{"order": "the ground state's order (spins opposed in none of the Nb–Nb pairs at 8.48 Å and all at 8.53 Å)", "energy_meV_per_magnetic_atom": -1.3}, {"order": "spins opposed in half of the Nb–Nb pairs at 8.48 Å and all at 8.53 Å", "energy_meV_per_magnetic_atom": -1.3}, {"order": "spins opposed in all of the Nb–Nb pairs at 8.48 Å and all at 8.53 Å", "energy_meV_per_magnetic_atom": -1.2}, {"order": "spins opposed in all of the Nb–Nb pairs at 8.48 Å and none at 8.53 Å", "energy_meV_per_magnetic_atom": -0.1}, {"order": "parallel spins", "energy_meV_per_magnetic_atom": 0}]}, "structure": {"cell": {"a": 8.481, "c": 8.527}, "sites": [["Ca", "1a", 0, 0, 0], ["Mg", "1c", 0.5, 0.5, 0], ["Mg", "1d", 0.5, 0.5, 0.5], ["Mg", "2e", 0, 0.5, 0.5], ["Mg", "2f", 0, 0.5, 0], ["Mg", "4j", 0.2531, 0.2531, 0], ["Mg", "4k", 0.2521, 0.2521, 0.5], ["Mg", "8s", 0.2548, 0, 0.2506], ["Mg", "8t", 0.2505, 0.5, 0.2502], ["Nb", "1b", 0, 0, 0.5], ["O", "2g", 0, 0, 0.2494], ["O", "2h", 0.5, 0.5, 0.2502], ["O", "4i", 0, 0.5, 0.2507], ["O", "4l", 0.2638, 0, 0], ["O", "4m", 0.2632, 0, 0.5], ["O", "4n", 0.2526, 0.5, 0], ["O", "4o", 0.252, 0.5, 0.5], ["O", "8r", 0.2498, 0.2498, 0.2502]], "relaxed_in": "r²SCAN", "starting_structure": "a calculated one from the Materials Project"}, "ground_state": {"method": "r²SCAN", "program": "dft", "energy_above_hull_meV_per_atom": 69}, "notes_on_the_results": {"notes": ["By their coarse meshes of k-points, the list's energies can be several meV off.", "Spins are parallel out to 8.48 Å, and opposed in all of the Nb–Nb pairs at 8.53 Å and in none at 11.99 Å. The spins form alternating (001) layers, 8.5 Å apart. With its spins parallel, the net moment is 3.00 μB per formula unit, which counts the spin outside the spheres too. The spins lie 8.5 Å or more apart and hardly couple, so they would be paramagnetic at all but the lowest temperatures.", "This is the lowest state found from seven collinear starts. The list's distances and energies, per Nb, are from rougher runs with fewer k-points, on the structure relaxed from parallel spins. With the full k-points, and relaxed only where that promised a gain, this state lies 1.2 meV per Nb below parallel spins. Relaxing this order promised next to no gain, so its structure is the one to which the parallel start relaxed. The list leaves out further states, from −0.1 up.", "Other spin states of Nb were relaxed from the one that is given, of a net 3 μB per Nb, with any net moment held. They kept its symmetry, so another distortion could lower them. The state of 1 μB lies 1357 meV per Nb higher.", "Without a U, the gap in r²SCAN of a compound with moments on an open d shell can be several times too narrow."]}}